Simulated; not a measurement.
{"series": "Wet etching by H₃PO₄, with no further water molecules: Si–NHSiH₃, with OH or F on the centre", "what_changes": "the number of F groups on the centre", "about": "These values are gathered from the members' own records, and the series may have further members that aren't given here. A pair of members is compared in the methods that have both. The methods disagree on it if two put it in opposite orders, each by more than any stated margin, and it's otherwise too close to tell if one is within that margin. Signs are counted likewise. A percentage is null where the mean size is within the margin. Agreement between methods doesn't show that they're right.", "quantities": [{"quantity": "the free-energy barrier at 25 °C, in kJ/mol, as the largest rise from the separate reactants, their complex or an intermediate", "methods_and_checks": ["Each cluster is a free molecule, whose name gives the bond that breaks after a dash, or as atoms 1 and 2 of its SMILES, and one step's rate isn't a film's etch rate. The functionals' values are def2-TZVPD single points by PySCF 2.15.1, in SMD water unless another continuum is named, on B3LYP-D4's structures, which a learned potential proposed, and with B3LYP-D4's vibrations. Any CCSD(T) is Psi4 1.11's DLPNO, with MP2's correction to the basis limit and ωB97M-V's solvation. The separate reactants are the cluster alone, and the etchant with its waters, each at 1 mol/L but for water, which is pure. Every method's barrier is along the path whose top is the lowest found by ωB97M-V, though it may start from a minimum beside that path, and every method's highest free energy is on that same path, which needn't be the lowest by the other methods. These calculations missed their check against measurements. ωB97M-V's barriers are 13 kJ/mol (17%) off on average for molecules in water, and order 49 of 53 clearly different pairs rightly, but its differences are about as far off as the measured ones are large. Against films' etch rates it's 27 kJ/mol (30%) off for Si, Ge and their compounds, and 44 (54%) too low for metals' oxides. It orders only 24 of 35 clear pairs of films rightly, and wrongly makes nitride faster than silica in dilute HF, and Ge slower than Si in H₂O₂."], "members": [{"member": "Si(OH)₃–NHSiH₃", "note": "Associative.", "ωB97M-V": 31.1, "PBE0-D3(BJ)": 26.3, "r²SCAN-D4": 24.5, "LC-ωPBE-D3(BJ)": 28.6, "CCSD(T)": 34.8, "ωB97M-V in C-PCM": 34.6}, {"member": "SiF₃–NHSiH₃", "note": "Associative.", "ωB97M-V": 35.9, "PBE0-D3(BJ)": 35.1, "r²SCAN-D4": 34.4, "LC-ωPBE-D3(BJ)": 41.5, "CCSD(T)": 38.2, "ωB97M-V in C-PCM": 36.4}], "agreement": {"margin": 4.0, "all methods": {"on_each_member's_sign": {"agree": 2, "disagree": 0}, "on_each_pair's_order": {"agree": 0, "disagree": 0, "too_close_to_tell": 1}}, "PBE0-D3(BJ) against ωB97M-V": {"on_each_member's_sign": {"agree": 2, "disagree": 0}, "on_each_pair's_order": {"agree": 1, "disagree": 0}, "mean_difference": -2.8, "mean_absolute_difference_as_percent_of_the_mean_size": 8.4, "mean_absolute_difference_in_changes_between_members_as_percent_of_their_mean_size": 83.3}, "r²SCAN-D4 against ωB97M-V": {"on_each_member's_sign": {"agree": 2, "disagree": 0}, "on_each_pair's_order": {"agree": 1, "disagree": 0}, "mean_difference": -4.05, "mean_absolute_difference_as_percent_of_the_mean_size": 12.1, "mean_absolute_difference_in_changes_between_members_as_percent_of_their_mean_size": 106.3}, "LC-ωPBE-D3(BJ) against ωB97M-V": {"on_each_member's_sign": {"agree": 2, "disagree": 0}, "on_each_pair's_order": {"agree": 1, "disagree": 0}, "mean_difference": 1.55, "mean_absolute_difference_as_percent_of_the_mean_size": 12.1, "mean_absolute_difference_in_changes_between_members_as_percent_of_their_mean_size": 168.8}, "CCSD(T) against ωB97M-V": {"on_each_member's_sign": {"agree": 2, "disagree": 0}, "on_each_pair's_order": {"agree": 0, "disagree": 0, "too_close_to_tell": 1}, "mean_difference": 3.0, "mean_absolute_difference_as_percent_of_the_mean_size": 9.0, "mean_absolute_difference_in_changes_between_members_as_percent_of_their_mean_size": 29.2}, "ωB97M-V in C-PCM against ωB97M-V": {"on_each_member's_sign": {"agree": 2, "disagree": 0}, "on_each_pair's_order": {"agree": 0, "disagree": 0, "too_close_to_tell": 1}, "mean_difference": 2.0, "mean_absolute_difference_as_percent_of_the_mean_size": 6.0, "mean_absolute_difference_in_changes_between_members_as_percent_of_their_mean_size": 62.5}}}, {"quantity": "the path's highest free energy above the separate reactants at 25 °C, in kJ/mol", "methods_and_checks": ["Each cluster is a free molecule, whose name gives the bond that breaks after a dash, or as atoms 1 and 2 of its SMILES, and one step's rate isn't a film's etch rate. The functionals' values are def2-TZVPD single points by PySCF 2.15.1, in SMD water unless another continuum is named, on B3LYP-D4's structures, which a learned potential proposed, and with B3LYP-D4's vibrations. Any CCSD(T) is Psi4 1.11's DLPNO, with MP2's correction to the basis limit and ωB97M-V's solvation. The separate reactants are the cluster alone, and the etchant with its waters, each at 1 mol/L but for water, which is pure. Every method's barrier is along the path whose top is the lowest found by ωB97M-V, though it may start from a minimum beside that path, and every method's highest free energy is on that same path, which needn't be the lowest by the other methods. These calculations missed their check against measurements. ωB97M-V's barriers are 13 kJ/mol (17%) off on average for molecules in water, and order 49 of 53 clearly different pairs rightly, but its differences are about as far off as the measured ones are large. Against films' etch rates it's 27 kJ/mol (30%) off for Si, Ge and their compounds, and 44 (54%) too low for metals' oxides. It orders only 24 of 35 clear pairs of films rightly, and wrongly makes nitride faster than silica in dilute HF, and Ge slower than Si in H₂O₂."], "members": [{"member": "Si(OH)₃–NHSiH₃", "ωB97M-V": 31.1, "PBE0-D3(BJ)": 26.3, "r²SCAN-D4": 24.5, "LC-ωPBE-D3(BJ)": 28.6, "CCSD(T)": 34.8, "ωB97M-V in C-PCM": 34.6}, {"member": "SiF₃–NHSiH₃", "ωB97M-V": 30.2, "PBE0-D3(BJ)": 29.7, "r²SCAN-D4": 28.2, "LC-ωPBE-D3(BJ)": 30.2, "CCSD(T)": 38.2, "ωB97M-V in C-PCM": 32.1}], "agreement": {"margin": 4.0, "all methods": {"on_each_member's_sign": {"agree": 2, "disagree": 0}, "on_each_pair's_order": {"agree": 0, "disagree": 0, "too_close_to_tell": 1}}, "PBE0-D3(BJ) against ωB97M-V": {"on_each_member's_sign": {"agree": 2, "disagree": 0}, "on_each_pair's_order": {"agree": 0, "disagree": 0, "too_close_to_tell": 1}, "mean_difference": -2.65, "mean_absolute_difference_as_percent_of_the_mean_size": 8.6, "mean_absolute_difference_in_changes_between_members_as_percent_of_their_mean_size": null}, "r²SCAN-D4 against ωB97M-V": {"on_each_member's_sign": {"agree": 2, "disagree": 0}, "on_each_pair's_order": {"agree": 0, "disagree": 0, "too_close_to_tell": 1}, "mean_difference": -4.3, "mean_absolute_difference_as_percent_of_the_mean_size": 14.0, "mean_absolute_difference_in_changes_between_members_as_percent_of_their_mean_size": null}, "LC-ωPBE-D3(BJ) against ωB97M-V": {"on_each_member's_sign": {"agree": 2, "disagree": 0}, "on_each_pair's_order": {"agree": 0, "disagree": 0, "too_close_to_tell": 1}, "mean_difference": -1.25, "mean_absolute_difference_as_percent_of_the_mean_size": 4.1, "mean_absolute_difference_in_changes_between_members_as_percent_of_their_mean_size": null}, "CCSD(T) against ωB97M-V": {"on_each_member's_sign": {"agree": 2, "disagree": 0}, "on_each_pair's_order": {"agree": 0, "disagree": 0, "too_close_to_tell": 1}, "mean_difference": 5.85, "mean_absolute_difference_as_percent_of_the_mean_size": 19.1, "mean_absolute_difference_in_changes_between_members_as_percent_of_their_mean_size": null}, "ωB97M-V in C-PCM against ωB97M-V": {"on_each_member's_sign": {"agree": 2, "disagree": 0}, "on_each_pair's_order": {"agree": 0, "disagree": 0, "too_close_to_tell": 1}, "mean_difference": 2.7, "mean_absolute_difference_as_percent_of_the_mean_size": 8.8, "mean_absolute_difference_in_changes_between_members_as_percent_of_their_mean_size": null}}}, {"quantity": "the free energy of the whole reaction with the neutral reagent, between separate molecules with no explicit water at 25 °C, in kJ/mol", "methods_and_checks": ["Each cluster is a free molecule, whose name gives the bond that breaks after a dash, or as atoms 1 and 2 of its SMILES, and one step's rate isn't a film's etch rate. The functionals' values are def2-TZVPD single points by PySCF 2.15.1, in SMD water unless another continuum is named, on B3LYP-D4's structures, which a learned potential proposed, and with B3LYP-D4's vibrations. Any CCSD(T) is Psi4 1.11's DLPNO, with MP2's correction to the basis limit and ωB97M-V's solvation. The separate reactants are the cluster alone, and the etchant with its waters, each at 1 mol/L but for water, which is pure.", "Against eight measured equilibria, ωB97M-V's net reactions are 28 kJ/mol (109%) too favourable for the four in which HF replaces a borate's OH, and 6 (47%) off on average for the rest."], "members": [{"member": "Si(OH)₃–NHSiH₃", "ωB97M-V": -30.0, "PBE0-D3(BJ)": -28.2, "r²SCAN-D4": -32.0, "LC-ωPBE-D3(BJ)": -28.0, "CCSD(T)": -30.6, "ωB97M-V in C-PCM": -35.9}, {"member": "SiF₃–NHSiH₃", "ωB97M-V": -6.0, "PBE0-D3(BJ)": -4.5, "r²SCAN-D4": -9.4, "LC-ωPBE-D3(BJ)": -3.5, "CCSD(T)": -8.1, "ωB97M-V in C-PCM": -10.7}], "agreement": {"margin": 4.0, "all methods": {"on_each_member's_sign": {"agree": 1, "disagree": 0, "too_close_to_tell": 1}, "on_each_pair's_order": {"agree": 1, "disagree": 0}}, "PBE0-D3(BJ) against ωB97M-V": {"on_each_member's_sign": {"agree": 2, "disagree": 0}, "on_each_pair's_order": {"agree": 1, "disagree": 0}, "mean_difference": 1.65, "mean_absolute_difference_as_percent_of_the_mean_size": 9.2, "mean_absolute_difference_in_changes_between_members_as_percent_of_their_mean_size": 1.3}, "r²SCAN-D4 against ωB97M-V": {"on_each_member's_sign": {"agree": 2, "disagree": 0}, "on_each_pair's_order": {"agree": 1, "disagree": 0}, "mean_difference": -2.7, "mean_absolute_difference_as_percent_of_the_mean_size": 15.0, "mean_absolute_difference_in_changes_between_members_as_percent_of_their_mean_size": 5.8}, "LC-ωPBE-D3(BJ) against ωB97M-V": {"on_each_member's_sign": {"agree": 1, "disagree": 0, "too_close_to_tell": 1}, "on_each_pair's_order": {"agree": 1, "disagree": 0}, "mean_difference": 2.25, "mean_absolute_difference_as_percent_of_the_mean_size": 12.5, "mean_absolute_difference_in_changes_between_members_as_percent_of_their_mean_size": 2.1}, "CCSD(T) against ωB97M-V": {"on_each_member's_sign": {"agree": 2, "disagree": 0}, "on_each_pair's_order": {"agree": 1, "disagree": 0}, "mean_difference": -1.35, "mean_absolute_difference_as_percent_of_the_mean_size": 7.5, "mean_absolute_difference_in_changes_between_members_as_percent_of_their_mean_size": 6.2}, "ωB97M-V in C-PCM against ωB97M-V": {"on_each_member's_sign": {"agree": 2, "disagree": 0}, "on_each_pair's_order": {"agree": 1, "disagree": 0}, "mean_difference": -5.3, "mean_absolute_difference_as_percent_of_the_mean_size": 29.4, "mean_absolute_difference_in_changes_between_members_as_percent_of_their_mean_size": 5.0}}}]}